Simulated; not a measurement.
{"formula": "LaSiF7", "space_group": "P2_1/m", "property": "large polarons", "method": {"name": "r²SCAN, by Fröhlich's model and Feynman's solution of it, from the band masses, the Born charges and the vibrations at Γ", "program": "dft", "known_error": "In our tests on six simple semiconductors and halides, the electrons' coupling lay within 20% of the value that follows from measurements in five (listed by Devreese, arXiv:cond-mat/0004497) and was half of it in CuCl (whose measured phonon we took from memory), and holes, edges of d or f bands and compounds of Pb, Bi or Po weren't tested."}, "notes": ["Masses are in electron masses, at the polar phonons' energy from each band edge, and α is the Fröhlich coupling. The model leaves out short-range forces, which can trap a carrier whatever its α.", "Here k is in the reciprocal vectors of the cell that is given.", "The remaining notes are on the crystal's structure and ground state.", "The gap of a halide in r²SCAN is typically 25 to 35% too narrow, by our tests."], "caution": "Some of these results are doubtful; see the notes after them.", "structure": {"cell": {"a": 6.22, "b": 4.983, "c": 7.948, "beta": 101.75}, "sites": [["La", "2e", 0.1689, 0.25, 0.1838], ["Si", "2e", 0.3025, 0.25, 0.7155], ["F", "2e", 0.2628, 0.25, 0.4991], ["F", "2e", 0.343, 0.25, 0.9341], ["F", "2e", 0.8862, 0.25, 0.9368], ["F", "4f", 0.108, 0.0121, 0.7067], ["F", "4f", 0.498, 0.0136, 0.7255]], "relaxed_in": "r²SCAN", "starting_structure": "a guess, made by putting other elements into another crystal's structure, and relaxing or resizing it with learned potentials"}, "values": {"electron_frohlich_coupling": null, "electron_polaron_binding_meV": null, "electron_polaron_mass_m_e": null, "hole_frohlich_coupling": 19.2, "hole_polaron_binding_meV": null, "hole_polaron_mass_m_e": null, "mean_longitudinal_polar_phonon_meV": 40}, "ground_state": {"method": "r²SCAN", "program": "dft", "energy_above_hull_meV_per_atom": 0, "magnetic_order": "none"}, "notes_on_the_results": {"notes": ["ε∞ is 2.18 and ε₀ is too large to be sure of, and 1/ε∞ − 1/ε₀, as a mean over directions, is 0.381. The longitudinal polar modes that screen most lie between 10 and 104 meV. One mean stands for them only roughly.", "Electrons, at the zone-boundary point k = (0.5, 0, −0.5): their bands are flat in some direction, so they have no mass, and the model doesn't apply.", "Holes, at the zone-boundary point k = (0.5, 0, 0): the conductivity mass is 3.5, and α uses ⟨√m⟩² = 7.8, over 2 bands. Summed over the polar modes, α is 19.21, and with a mean phonon of 44 meV the length √(ħ/2mω) is 3.4 Å. The polaron is bound by 1830 meV, and its mass is 93000. With the band's anisotropy, the coupling is taken to add to the polaron's mass as α = 34.23 would in a round band. The bands' mixing, which is left out, would make the polaron heavier. By direction and band, the masses run from about 1.3 to 150 or more, so one mass stands for them only roughly. The polaron's binding and mass count as no value, since so strongly coupled a carrier may well trap itself and hop, which a large polaron's model doesn't describe.", "The lowest vibration at Γ, at 13 cm⁻¹, is too near zero to tell whether the crystal would distort."]}, "run_times": {"this_property": ["r²SCAN DFPT Γ-point phonons, permittivity and Born charges with their ground state (18 atoms, 40 k-points, further k-points of its own for the field's response): 35 s on 16 vCPUs (AMD EPYC).", "r²SCAN single point with band energies, 2 runs (18 atoms, 40 k-points, bands at 105 k-points): 10 to 12 s each on 16 vCPUs (AMD EPYC).", "r²SCAN single point with band energies, 3 runs (18 atoms, 40 k-points): from 9 s (bands at 5 k-points) to 13 s (bands at 15 k-points) on 4 vCPUs (AMD EPYC), summing to 32 s.", "Together these used 17 vCPU-minutes."]}}